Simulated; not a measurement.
{"formula": "PbAl2Ti2O8", "space_group": "P-3", "property": "spin–orbit splittings at the band edges", "method": {"name": "r²SCAN with spin–orbit coupling", "program": "dft", "known_error": "In our tests on 11 semiconductors with no atom heavier than tellurium, r²SCAN's split-off energies were typically 5% under the measured ones (in Carrier and Wei, arXiv:cond-mat/0403409), while its gaps are usually too narrow, and its spin splittings have had only one test against measurement (Sakano et al., arXiv:1205.3005)."}, "notes": ["The bands, and so the gap, were made self-consistent with spin–orbit coupling, with no atom moved.", "The crystal has an inversion, which with time reversal keeps every level twofold, so no band's spins are split.", "Coordinates of k are in the reciprocal axes of the conventional cell.", "The remaining notes are on the crystal's structure and ground state.", "In a wide-gap oxide of Ti, V, Nb, Ta, Mo or W, the gap in r²SCAN is typically 0 to 15% below the measured edge of absorption, by our tests.", "With spin–orbit coupling a gap in r²SCAN is usually too narrow, so it needn't be nearer the real one than the gap without."], "structure": {"cell": {"a": 5.474, "c": 7.727}, "sites": [["Pb", "1a", 0, 0, 0], ["Al", "2d", "1/3", "2/3", 0.272], ["Ti", "2d", "1/3", "2/3", 0.7235], ["O", "2d", "1/3", "2/3", 0.4966], ["O", "6g", 0.0069, 0.3928, 0.1945]], "relaxed_in": "r²SCAN", "starting_structure": "a calculated one, made by putting other elements into a structure from the Materials Project or the Crystallography Open Database and relaxing it with the learned potential PET-OMat"}, "values": {"r²SCAN_gap_without_the_coupling_eV": 4.64, "r²SCAN_gap_with_the_coupling_eV": 4.29, "valence_top_at": "Γ", "conduction_bottom_at": "near k = (0, 0.46, 0.08)", "valence_spin_splitting_meV": 0, "valence_spin_splitting_coefficient_α_eV_Å": 0, "conduction_spin_splitting_meV": 0, "conduction_spin_splitting_coefficient_α_eV_Å": 0}, "ground_state": {"method": "r²SCAN", "program": "dft", "energy_above_hull_meV_per_atom": 86, "magnetic_order": "none"}, "notes_on_the_results": {"notes": ["Without the coupling, neither edge is a threefold level that lies clear of the other bands, so no split-off energy is given."]}, "run_times": {"this_property": ["r²SCAN+SOC single point with band energies (13 atoms, 48 k-points, with a search for the band edges over many further k-points): 7 s on 16 vCPUs (AMD EPYC)."]}}